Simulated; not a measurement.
{"step": "SiHBr3* → SiBr3* + H*", "face": "tetragonal MoSi₂(110)", "about": "Part of a network of reactions for the thermal atomic layer deposition of MoSi2 on itself. The slab was cut from the crystal at rev-vdW-DF2's lattice (a = 3.215, c = 7.867 Å), and is 6.8 Å thick, with its lowest 50% of atoms held and Mo and Si outermost. In rev-vdW-DF2 its surface energy is 8% above that of the lowest face that was tried, (112), at chemical potentials midway between those of the film's equilibria with its two neighbouring solids. In rev-vdW-DF2's tests of this slab with Cl, CO and an adatom, a finer k-mesh than the energies' moved an energy of adsorption by up to 0.005 eV (0.2%), a wider cell (where the site was the same) by 0.007 eV (0.3%), and more held layers by 0.04 eV (2.1%), where the percentages are of those energies' mean size. The film is taken to be this form of the crystal, though it may grow in another, or be amorphous.", "method": "Plane-wave PAW DFT in our DFT code. rev-vdW-DF2 made the structures and vibrations, from starts that learned potentials proposed, and r²SCAN+rVV10, optB88-vdW and RPBE are single points on those structures. optB88-vdW is close kin to rev-vdW-DF2, so their agreement shows little, and RPBE has no dispersion, so it binds large fragments too weakly. A star marks what is adsorbed. Each fragment is alone in its cell on a clean face, where a film that grows is crowded and rough. Energies are electronic, with no zero-point energy unless they say so. The slab is Mo28Si56, with its lowest 42 atoms held, in a cell of 1.25 nm² by 25 Å, with a dipole correction. Its k-mesh is 2×2 shifted for structures and 3×3 for energies, which are extrapolated from a Gaussian smearing of 0.2 eV. Each energy had a search for lower electronic states. rev-vdW-DF2's also tested for a magnet, and the other methods have spin only where it found one. Wavenumbers are with the slab held still, so by the reduced mass the stretch of a bond to one of its atoms is too low, by up to about half where that atom is much the lighter. Reactants and products are each at their lowest found, and apart, from runs that aren't among those timed here. For a metal complex that any cycle doses, a whole silane, H2, O2, O3 and N2O, that is only among the forms in which it lands from the gas. Free molecules and solids were relaxed in rev-vdW-DF2 too, in cells and meshes of their own, and each method has one cutoff for them and the slab. Atoms count as bonded within 1.22 times the sum of their covalent radii plus 0.1 Å, and hollows of different stacking aren't told apart.", "search": "The learned potential PET-MAD began 18 scans and 40 guesses with the bonds half made, and refined the lowest, which it also tried at 24 other places. Another learned potential climbed from 32 copies of the lowest tops. DFT tried 3 of the lowest paths, and a lower one may exist. Moves between sites and conformers are taken to be faster than the step. One calculator jumped between all these structures, which is the likely cause of any warning on its trajectory's energy.", "known_errors": ["Against 15 barriers of small molecules on Ru, Rh, Ir and NiAl, derived from measurements (three are those of functionals that match molecular beams, one of them RPBE), the mean absolute error was 0.41 eV (46% of the mean size) in rev-vdW-DF2, 0.50 (55%) in r²SCAN+rVV10, 0.35 (39%) in optB88-vdW and 0.16 (18%) in RPBE. On average rev-vdW-DF2 put the 7 from the gas 0.56 eV (77%) too low, the 5 splittings on the surface 0.29 eV (31%) too low and the 3 recombinations 0.28 eV (22%) too high. In rev-vdW-DF2, 29 differences between them of over 0.2 eV (0.87 on average) were 58% off, and 86% had the right sign. So rev-vdW-DF2 missed our pass mark (0.2 eV and 25%, with differences under 50% off and 85% right in sign). RPBE met it. Trends between faces are barely tested. No measured case had a halogen, a precursor or a large ligand, or was on Mo or a silicide.", "A random 162 steps were searched again on PET-MAD alone, about three times as hard and from another seed. In rev-vdW-DF2 its top was over 0.1 eV lower (about 14% of a typical barrier) in 24, and that much higher in 11. Only 10 of the lower ones were converged saddles that lead to the products, and those were at most 0.5 eV lower.", "As a test of the program alone, VASP made r²SCAN+rVV10 single points on the same structures for 1099 steps of smaller fragments without spin. Its barriers differed from our DFT code's by a mean 0.004 eV (0.6% of their mean size), and by at most 0.03."], "outcome": "The top is a saddle that was converged on DFT's forces, with a negative curvature along its mode. DFT relaxations from its two sides gave the structures before and after it. Those could stop at 0.05 eV/Å, so either may be a shelf and no true minimum. The saddle's mode hardly changes the reacting Si–H distance, so it's mainly another motion, such as a turn, a slide or an approach to the slab.", "top_above_the_reactants_eV": {"rev-vdW-DF2": 0.3, "r²SCAN+rVV10": 0.25, "optB88-vdW": 0.37, "RPBE": 0.08, "range": "0.29 eV, 116% of their mean size (0.12 eV without RPBE)"}, "top_above_the_free_molecule_eV": {"rev-vdW-DF2": -2.11, "r²SCAN+rVV10": -2.06, "optB88-vdW": -2.06, "RPBE": -0.84, "range": "1.27 eV, 72% of their mean size (0.05 eV without RPBE)", "signs": "agree"}, "reaction_energy_eV": {"rev-vdW-DF2": -0.02, "r²SCAN+rVV10": 0.04, "optB88-vdW": 0.05, "RPBE": -0.11, "range": "0.16 eV, of values near zero (0.07 eV without RPBE)", "signs": "differ, but only by RPBE's"}, "rates": {"about": "By transition-state theory, at kT/h over the highest in free energy of the top and the two sides, with no tunnelling, diffusion or count of equivalent paths. Where two fragments meet, a constant is per site, and is to be multiplied by both coverages. The adsorbate's atoms vibrate harmonically on a rigid slab, with imaginary modes and those under 50 cm⁻¹ raised to that, which understates the entropy of what is loosely bound.", "°C": [200, 300, 400], "forward": {"rev-vdW-DF2_zero_point_change_to_the_top_eV": -0.05, "rev-vdW-DF2_prefactor_over_the_top_at_300_°C_per_s": "1.9e+12", "log10_rate_constant_per_s": {"rev-vdW-DF2": [9.6, 10.1, 10.4], "r²SCAN+rVV10": [10.2, 10.5, 10.8], "optB88-vdW": [8.9, 9.5, 9.9], "RPBE": [11.9, 12.0, 12.0], "range": [3.0, 2.5, 2.1], "range_without_RPBE": [1.3, 1.0, 0.9]}}, "backward": {"rev-vdW-DF2_zero_point_change_to_the_top_eV": 0.03, "rev-vdW-DF2_prefactor_over_the_top_at_300_°C_per_s": "5.3e+11", "log10_rate_constant_per_s": {"rev-vdW-DF2": [8.1, 8.7, 9.1], "r²SCAN+rVV10": [9.3, 9.7, 9.9], "optB88-vdW": [8.1, 8.7, 9.1], "RPBE": [9.4, 9.8, 10.0], "range": [1.3, 1.1, 0.9], "range_without_RPBE": [1.2, 1.0, 0.8]}}, "from_the_gas": {"about": "Of an ideal gas that is trapped at every collision, and then either leaves or takes this step, on 15 sites a nm².", "collisions_per_site_and_s_at_10_Pa": [4900.0, 4500.0, 4100.0], "log10_chance_per_collision": {"rev-vdW-DF2": [0.0, 0.0, 0.0], "r²SCAN+rVV10": [0.0, 0.0, 0.0], "optB88-vdW": [0.0, 0.0, 0.0], "RPBE": [0.0, 0.0, 0.0], "range": [0.0, 0.0, 0.0], "range_without_RPBE": [0.0, 0.0, 0.0]}}}, "in_rev-vdW-DF2": {"apart": {"SiHBr3*": "Br to 1 Mo (×3); Si to 1 Si", "SiBr3*": "Br to 1 Mo (×2); Si to 1 Mo and 1 Si", "H*": "H to 1 Mo"}, "along_the_path": {"before": {"eV_against_the_top_on_the_structures_mesh": -0.1, "parting_Si2–H3_Å": 1.85, "bonded": "Si to 1 Mo; H to 1 Mo; Br to 1 Mo"}, "top": {"eV_against_the_top_on_the_structures_mesh": 0.0, "parting_Si2–H3_Å": 2.54, "bonded": "Si to 1 Mo and 1 Si; H to 1 Mo and 1 Si; Br to 1 Mo"}, "after": {"eV_against_the_top_on_the_structures_mesh": -0.22, "parting_Si2–H3_Å": 2.72, "bonded": "Si to 1 Mo and 1 Si; H to 1 Mo and 1 Si; Br to 1 Mo (×2)"}}, "at_the_top": {"bonds_to_the_slab_Å": {"Si2–Mo(s)": [2.48], "Si2–Si(s)": [2.88], "H3–Mo(s)": [1.8], "H3–Si(s)": [1.85], "Br4–Mo(s)": [2.72]}, "own_bonds_Å": {"Br1–Si2": 2.26, "Si2–Br4": 2.56, "Si2–Br5": 2.33}, "bader_charge_e": -0.88, "bader_charges_e": {"Br1": -0.63, "Si2": 1.27, "H3": -0.41, "Br4": -0.5, "Br5": -0.61}, "work_function_eV": {"clean": 4.45, "with_it": 4.99}, "d_band_centre_of_the_bonded_atoms_when_clean_eV": -0.11, "largest_move_of_a_slab_atom_Å": 0.18, "wavenumbers_cm-1": "16i 35 44 69 76 104 113 129 144 217 344 415 468 595 1523", "structure_Å": "Br1 0.00 0.00 3.95; Si2 -1.42 -0.36 2.23; H3 -0.26 1.66 1.24; Br4 -1.57 -2.91 2.52; Br5 -3.52 -0.01 3.18; Si(s) -2.71 -1.34 -0.16; Mo(s) -0.96 0.58 -0.02; Si(s) 0.75 2.66 0.05; Mo(s) -1.79 -3.75 -0.06"}}, "doubts": ["Some of these results are doubtful; see the notes after them."], "notes_on_the_results": {"doubts": ["On PET-MAD the molecule broke as it landed in 14 of 112 tries, so it probably also has a faster way to split than this one."]}, "run_times": ["a search for a fragment's poses with the learned potential PET-MAD (89 atoms): 753 s on 16 vCPUs (AMD EPYC).", "a search for a step's saddles with the learned potential PET-MAD (89 atoms): 1,003 s on 16 vCPUs (Intel Xeon).", "rev-vdW-DF2 search for a saddle and its ends in our DFT code, with the learned potential PET-MAD choosing the steps, 2 runs (89 atoms): 310 to 1,368 s each on 16 vCPUs (AMD EPYC, Intel Xeon).", "rev-vdW-DF2 relaxation of a slab in our DFT code (84 atoms): 23 s on 16 vCPUs (AMD EPYC).", "rev-vdW-DF2 single point on a slab in our DFT code, with a search for lower electronic states, 3 runs (84 to 89 atoms): 23 to 338 s each on 16 vCPUs (AMD EPYC).", "r²SCAN+rVV10 single point on a slab in our DFT code, with a search for lower electronic states, 2 runs (84 to 89 atoms): 89 to 316 s each on 16 vCPUs (AMD EPYC, Intel Xeon).", "optB88-vdW single point on a slab in our DFT code, with a search for lower electronic states, 2 runs (84 to 89 atoms): 34 to 105 s each on 16 vCPUs (AMD EPYC, Intel Xeon).", "RPBE single point on a slab in our DFT code, with a search for lower electronic states, 2 runs (84 to 89 atoms): 37 to 54 s each on 16 vCPUs (AMD EPYC).", "searches for saddles and their ends with a learned potential, and not DFT (89 atoms): 20 s on one shared H100.", "rev-vdW-DF2 force constants of an adsorbate by finite differences in our DFT code (89 atoms): 713 s on 16 vCPUs (Intel Xeon)."]}